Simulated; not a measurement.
{"series": "A free film of HfO2, 6 layers of cations thick, with 4 in each, at its crystal's own lattice, doped with 1 × (2 In for Hf and 1 O vacancy) in the cell", "what_changes": "the phase and its face", "about": "These values are gathered from the members' own records, and the series may have further members that aren't given here. A pair of members is compared in the methods that have both. The methods disagree on it if two put it in opposite orders, each by more than any stated margin, and it's otherwise too close to tell if one is within that margin. Signs are counted likewise. A percentage is null where the mean size is within the margin. Agreement between methods doesn't show that they're right.", "quantities": [{"quantity": "the segregation energy from the middle to the top layer, in eV for each atom of the first-named dopant", "methods_and_checks": ["Single points, in VASP unless another code is named, on r²SCAN+rVV10 structures that the learned potential PET-MAD searched, at 0 K with static nuclei. One-shot HSE06 is HSE06's energy and levels on r²SCAN+rVV10's orbitals, without self-consistency. Each member is in the lowest form that was found to keep its phase and its dopants' depth, and their sites in those needn't be alike. r²SCAN+rVV10's segregation energies, against 4 estimated from annealed surfaces (Y in ZrO2 and Al2O3, Ca in MgO and Mg in Al2O3): 143% off on average (our mark is 50%), and 3 are too large in size; 4 of 4 have the right sign. This missed our marks. Their trends across dopants, and the solution energies, are unchecked. A search with twice the effort, from another seed, found a lower form, by over 0.05 eV a cell, in 3 of 35 of the dopants' depths that keep their phase. The largest gain was 1.05 eV a cell, or 70% of their mean solution energy."], "members": [{"member": "monoclinic (P2₁/c), (-111)", "note": "Its record lists doubts. With the dopants in the second layer, the O vacancy has ended at or partly at the top face, so the values there include its own segregation.", "r²SCAN+rVV10": -1.033, "r²SCAN": -0.966, "PBEsol": -0.952, "LDA": -1.029, "one-shot HSE06": -0.921}, {"member": "monoclinic (P2₁/c), (001)", "note": "Its record lists doubts. With the dopants in the second layer, the O vacancy has ended at or partly at the top face, so the values there include its own segregation.", "r²SCAN+rVV10": -1.054, "r²SCAN": -0.989, "PBEsol": -1.021, "LDA": -1.16, "one-shot HSE06": -1.004}, {"member": "polar orthorhombic (Pca2₁), (001), with 2 × (OH⁻ added on the polarisation's positive face and H⁺ added on its negative one)", "note": "Its record lists doubts. With the dopants in the middle, the bonds of a face's layer change by 0.49 Å, though the film passes our mark, so the values that count from it include that rearrangement. Its top is the polarisation's negative face.", "r²SCAN+rVV10": -0.441, "r²SCAN": -0.34, "PBEsol": -0.372, "LDA": -0.55, "one-shot HSE06": -0.309}, {"member": "polar orthorhombic (Pca2₁), (100)", "note": "Its record lists doubts. With the dopants in the middle, the bonds of a face's layer change by 0.36 Å, though the film passes our mark, so the values that count from it include that rearrangement.", "r²SCAN+rVV10": -0.715, "r²SCAN": -0.662, "PBEsol": -0.695, "LDA": -0.795, "one-shot HSE06": -0.677}, {"member": "tetragonal (P4₂/nmc), (101)", "note": "The film leaves its phase with the dopants in the top layer, so no value here counts from that. The undoped film may have such a lower form too, whether or not its own record has found one, so this doesn't show that the dopants cause it. With the dopants in the middle, the bonds of a face's layer change by 0.36 Å, though the film passes our mark, so the values that count from it include that rearrangement."}], "agreement": {"margin": 0.03, "all methods": {"on_each_member's_sign": {"agree": 4, "disagree": 0}, "on_each_pair's_order": {"agree": 5, "disagree": 0, "too_close_to_tell": 1}}, "r²SCAN against r²SCAN+rVV10": {"on_each_member's_sign": {"agree": 4, "disagree": 0}, "on_each_pair's_order": {"agree": 5, "disagree": 0, "too_close_to_tell": 1}, "mean_difference": 0.0715, "mean_absolute_difference_as_percent_of_the_mean_size": 8.8, "mean_absolute_difference_in_changes_between_members_as_percent_of_their_mean_size": 6.8}, "PBEsol against r²SCAN+rVV10": {"on_each_member's_sign": {"agree": 4, "disagree": 0}, "on_each_pair's_order": {"agree": 5, "disagree": 0, "too_close_to_tell": 1}, "mean_difference": 0.0508, "mean_absolute_difference_as_percent_of_the_mean_size": 6.3, "mean_absolute_difference_in_changes_between_members_as_percent_of_their_mean_size": 10.2}, "LDA against r²SCAN+rVV10": {"on_each_member's_sign": {"agree": 4, "disagree": 0}, "on_each_pair's_order": {"agree": 5, "disagree": 0, "too_close_to_tell": 1}, "mean_difference": -0.0727, "mean_absolute_difference_as_percent_of_the_mean_size": 9.2, "mean_absolute_difference_in_changes_between_members_as_percent_of_their_mean_size": 16.9}, "one-shot HSE06 against r²SCAN+rVV10": {"on_each_member's_sign": {"agree": 4, "disagree": 0}, "on_each_pair's_order": {"agree": 5, "disagree": 0, "too_close_to_tell": 1}, "mean_difference": 0.083, "mean_absolute_difference_as_percent_of_the_mean_size": 10.2, "mean_absolute_difference_in_changes_between_members_as_percent_of_their_mean_size": 15.9}}}, {"quantity": "the segregation energy from the middle to the second layer, in eV for each atom of the first-named dopant", "methods_and_checks": ["Single points, in VASP unless another code is named, on r²SCAN+rVV10 structures that the learned potential PET-MAD searched, at 0 K with static nuclei. One-shot HSE06 is HSE06's energy and levels on r²SCAN+rVV10's orbitals, without self-consistency. Each member is in the lowest form that was found to keep its phase and its dopants' depth, and their sites in those needn't be alike. r²SCAN+rVV10's segregation energies, against 4 estimated from annealed surfaces (Y in ZrO2 and Al2O3, Ca in MgO and Mg in Al2O3): 143% off on average (our mark is 50%), and 3 are too large in size; 4 of 4 have the right sign. This missed our marks. Their trends across dopants, and the solution energies, are unchecked. A search with twice the effort, from another seed, found a lower form, by over 0.05 eV a cell, in 3 of 35 of the dopants' depths that keep their phase. The largest gain was 1.05 eV a cell, or 70% of their mean solution energy."], "members": [{"member": "monoclinic (P2₁/c), (-111)", "note": "Its record lists doubts. With the dopants in the second layer, the O vacancy has ended at or partly at the top face, so the values there include its own segregation.", "r²SCAN+rVV10": -0.353, "r²SCAN": -0.292, "PBEsol": -0.263, "LDA": -0.343, "one-shot HSE06": -0.27}, {"member": "monoclinic (P2₁/c), (001)", "note": "Its record lists doubts. With the dopants in the second layer, the O vacancy has ended at or partly at the top face, so the values there include its own segregation.", "r²SCAN+rVV10": -0.55, "r²SCAN": -0.553, "PBEsol": -0.57, "LDA": -0.558, "one-shot HSE06": -0.598}, {"member": "polar orthorhombic (Pca2₁), (100)", "note": "Its record lists doubts. With the dopants in the middle, the bonds of a face's layer change by 0.36 Å, though the film passes our mark, so the values that count from it include that rearrangement.", "r²SCAN+rVV10": -0.167, "r²SCAN": -0.139, "PBEsol": -0.15, "LDA": -0.177, "one-shot HSE06": -0.12}, {"member": "tetragonal (P4₂/nmc), (101)", "note": "The film leaves its phase with the dopants in the top layer, so no value here counts from that. The undoped film may have such a lower form too, whether or not its own record has found one, so this doesn't show that the dopants cause it. With the dopants in the middle, the bonds of a face's layer change by 0.36 Å, though the film passes our mark, so the values that count from it include that rearrangement.", "r²SCAN+rVV10": -0.401, "r²SCAN": -0.394, "PBEsol": -0.393, "LDA": -0.409, "one-shot HSE06": -0.398}], "agreement": {"margin": 0.03, "all methods": {"on_each_member's_sign": {"agree": 4, "disagree": 0}, "on_each_pair's_order": {"agree": 6, "disagree": 0}}, "r²SCAN against r²SCAN+rVV10": {"on_each_member's_sign": {"agree": 4, "disagree": 0}, "on_each_pair's_order": {"agree": 6, "disagree": 0}, "mean_difference": 0.0232, "mean_absolute_difference_as_percent_of_the_mean_size": 6.7, "mean_absolute_difference_in_changes_between_members_as_percent_of_their_mean_size": 17.8}, "PBEsol against r²SCAN+rVV10": {"on_each_member's_sign": {"agree": 4, "disagree": 0}, "on_each_pair's_order": {"agree": 6, "disagree": 0}, "mean_difference": 0.0238, "mean_absolute_difference_as_percent_of_the_mean_size": 9.2, "mean_absolute_difference_in_changes_between_members_as_percent_of_their_mean_size": 28.3}, "LDA against r²SCAN+rVV10": {"on_each_member's_sign": {"agree": 4, "disagree": 0}, "on_each_pair's_order": {"agree": 6, "disagree": 0}, "mean_difference": -0.004, "mean_absolute_difference_as_percent_of_the_mean_size": 2.4, "mean_absolute_difference_in_changes_between_members_as_percent_of_their_mean_size": 5.0}, "one-shot HSE06 against r²SCAN+rVV10": {"on_each_member's_sign": {"agree": 4, "disagree": 0}, "on_each_pair's_order": {"agree": 6, "disagree": 0}, "mean_difference": 0.0213, "mean_absolute_difference_as_percent_of_the_mean_size": 12.3, "mean_absolute_difference_in_changes_between_members_as_percent_of_their_mean_size": 36.5}}}, {"quantity": "the segregation energy from the second to the top layer, in eV for each atom of the first-named dopant", "methods_and_checks": ["Single points, in VASP unless another code is named, on r²SCAN+rVV10 structures that the learned potential PET-MAD searched, at 0 K with static nuclei. One-shot HSE06 is HSE06's energy and levels on r²SCAN+rVV10's orbitals, without self-consistency. Each member is in the lowest form that was found to keep its phase and its dopants' depth, and their sites in those needn't be alike. r²SCAN+rVV10's segregation energies, against 4 estimated from annealed surfaces (Y in ZrO2 and Al2O3, Ca in MgO and Mg in Al2O3): 143% off on average (our mark is 50%), and 3 are too large in size; 4 of 4 have the right sign. This missed our marks. Their trends across dopants, and the solution energies, are unchecked. A search with twice the effort, from another seed, found a lower form, by over 0.05 eV a cell, in 3 of 35 of the dopants' depths that keep their phase. The largest gain was 1.05 eV a cell, or 70% of their mean solution energy."], "members": [{"member": "monoclinic (P2₁/c), (-111)", "note": "Its record lists doubts. With the dopants in the second layer, the O vacancy has ended at or partly at the top face, so the values there include its own segregation.", "r²SCAN+rVV10": -0.68, "r²SCAN": -0.674, "PBEsol": -0.689, "LDA": -0.687, "one-shot HSE06": -0.651}, {"member": "monoclinic (P2₁/c), (001)", "note": "Its record lists doubts. With the dopants in the second layer, the O vacancy has ended at or partly at the top face, so the values there include its own segregation.", "r²SCAN+rVV10": -0.504, "r²SCAN": -0.437, "PBEsol": -0.452, "LDA": -0.602, "one-shot HSE06": -0.407}, {"member": "polar orthorhombic (Pca2₁), (100)", "note": "Its record lists doubts. With the dopants in the middle, the bonds of a face's layer change by 0.36 Å, though the film passes our mark, so the values that count from it include that rearrangement.", "r²SCAN+rVV10": -0.548, "r²SCAN": -0.524, "PBEsol": -0.545, "LDA": -0.618, "one-shot HSE06": -0.557}, {"member": "tetragonal (P4₂/nmc), (101)", "note": "The film leaves its phase with the dopants in the top layer, so no value here counts from that. The undoped film may have such a lower form too, whether or not its own record has found one, so this doesn't show that the dopants cause it. With the dopants in the middle, the bonds of a face's layer change by 0.36 Å, though the film passes our mark, so the values that count from it include that rearrangement."}], "agreement": {"margin": 0.03, "all methods": {"on_each_member's_sign": {"agree": 3, "disagree": 0}, "on_each_pair's_order": {"agree": 2, "disagree": 0, "too_close_to_tell": 1}}, "r²SCAN against r²SCAN+rVV10": {"on_each_member's_sign": {"agree": 3, "disagree": 0}, "on_each_pair's_order": {"agree": 3, "disagree": 0}, "mean_difference": 0.0323, "mean_absolute_difference_as_percent_of_the_mean_size": 5.6, "mean_absolute_difference_in_changes_between_members_as_percent_of_their_mean_size": 34.7}, "PBEsol against r²SCAN+rVV10": {"on_each_member's_sign": {"agree": 3, "disagree": 0}, "on_each_pair's_order": {"agree": 3, "disagree": 0}, "mean_difference": 0.0153, "mean_absolute_difference_as_percent_of_the_mean_size": 3.7, "mean_absolute_difference_in_changes_between_members_as_percent_of_their_mean_size": 34.7}, "LDA against r²SCAN+rVV10": {"on_each_member's_sign": {"agree": 3, "disagree": 0}, "on_each_pair's_order": {"agree": 2, "disagree": 0, "too_close_to_tell": 1}, "mean_difference": -0.0583, "mean_absolute_difference_as_percent_of_the_mean_size": 10.1, "mean_absolute_difference_in_changes_between_members_as_percent_of_their_mean_size": 51.7}, "one-shot HSE06 against r²SCAN+rVV10": {"on_each_member's_sign": {"agree": 3, "disagree": 0}, "on_each_pair's_order": {"agree": 3, "disagree": 0}, "mean_difference": 0.039, "mean_absolute_difference_as_percent_of_the_mean_size": 7.8, "mean_absolute_difference_in_changes_between_members_as_percent_of_their_mean_size": 60.2}}}, {"quantity": "the solution energy in the middle, against the dopants' and the host's own compounds, in eV for each atom of the first-named dopant", "methods_and_checks": ["Single points, in VASP unless another code is named, on r²SCAN+rVV10 structures that the learned potential PET-MAD searched, at 0 K with static nuclei. One-shot HSE06 is HSE06's energy and levels on r²SCAN+rVV10's orbitals, without self-consistency. Each member is in the lowest form that was found to keep its phase and its dopants' depth, and their sites in those needn't be alike. r²SCAN+rVV10's segregation energies, against 4 estimated from annealed surfaces (Y in ZrO2 and Al2O3, Ca in MgO and Mg in Al2O3): 143% off on average (our mark is 50%), and 3 are too large in size; 4 of 4 have the right sign. This missed our marks. Their trends across dopants, and the solution energies, are unchecked. A search with twice the effort, from another seed, found a lower form, by over 0.05 eV a cell, in 3 of 35 of the dopants' depths that keep their phase. The largest gain was 1.05 eV a cell, or 70% of their mean solution energy."], "members": [{"member": "monoclinic (P2₁/c), (-111)", "note": "Its record lists doubts. With the dopants in the second layer, the O vacancy has ended at or partly at the top face, so the values there include its own segregation.", "r²SCAN+rVV10": 1.088, "r²SCAN": 1.044, "PBEsol": 1.023, "LDA": 1.068, "one-shot HSE06": 1.011}, {"member": "monoclinic (P2₁/c), (001)", "note": "Its record lists doubts. With the dopants in the second layer, the O vacancy has ended at or partly at the top face, so the values there include its own segregation.", "r²SCAN+rVV10": 1.043, "r²SCAN": 1.023, "PBEsol": 1.001, "LDA": 1.043, "one-shot HSE06": 1.012}, {"member": "polar orthorhombic (Pca2₁), (001), with 2 × (OH⁻ added on the polarisation's positive face and H⁺ added on its negative one)", "note": "Its record lists doubts. With the dopants in the middle, the bonds of a face's layer change by 0.49 Å, though the film passes our mark, so the values that count from it include that rearrangement. Its top is the polarisation's negative face.", "r²SCAN+rVV10": 0.166, "r²SCAN": 0.115, "PBEsol": 0.123, "LDA": 0.176, "one-shot HSE06": 0.075}, {"member": "polar orthorhombic (Pca2₁), (100)", "note": "Its record lists doubts. With the dopants in the middle, the bonds of a face's layer change by 0.36 Å, though the film passes our mark, so the values that count from it include that rearrangement.", "r²SCAN+rVV10": 0.887, "r²SCAN": 0.869, "PBEsol": 0.829, "LDA": 0.818, "one-shot HSE06": 0.842}, {"member": "tetragonal (P4₂/nmc), (101)", "note": "The film leaves its phase with the dopants in the top layer, so no value here counts from that. The undoped film may have such a lower form too, whether or not its own record has found one, so this doesn't show that the dopants cause it. With the dopants in the middle, the bonds of a face's layer change by 0.36 Å, though the film passes our mark, so the values that count from it include that rearrangement.", "r²SCAN+rVV10": 0.544, "r²SCAN": 0.485, "PBEsol": 0.545, "LDA": 0.633, "one-shot HSE06": 0.465}], "agreement": {"margin": 0.03, "all methods": {"on_each_member's_sign": {"agree": 5, "disagree": 0}, "on_each_pair's_order": {"agree": 9, "disagree": 0, "too_close_to_tell": 1}}, "r²SCAN against r²SCAN+rVV10": {"on_each_member's_sign": {"agree": 5, "disagree": 0}, "on_each_pair's_order": {"agree": 9, "disagree": 0, "too_close_to_tell": 1}, "mean_difference": -0.0384, "mean_absolute_difference_as_percent_of_the_mean_size": 5.2, "mean_absolute_difference_in_changes_between_members_as_percent_of_their_mean_size": 4.8}, "PBEsol against r²SCAN+rVV10": {"on_each_member's_sign": {"agree": 5, "disagree": 0}, "on_each_pair's_order": {"agree": 9, "disagree": 0, "too_close_to_tell": 1}, "mean_difference": -0.0414, "mean_absolute_difference_as_percent_of_the_mean_size": 5.6, "mean_absolute_difference_in_changes_between_members_as_percent_of_their_mean_size": 6.3}, "LDA against r²SCAN+rVV10": {"on_each_member's_sign": {"agree": 5, "disagree": 0}, "on_each_pair's_order": {"agree": 9, "disagree": 0, "too_close_to_tell": 1}, "mean_difference": 0.002, "mean_absolute_difference_as_percent_of_the_mean_size": 5.0, "mean_absolute_difference_in_changes_between_members_as_percent_of_their_mean_size": 14.8}, "one-shot HSE06 against r²SCAN+rVV10": {"on_each_member's_sign": {"agree": 5, "disagree": 0}, "on_each_pair's_order": {"agree": 9, "disagree": 0, "too_close_to_tell": 1}, "mean_difference": -0.0646, "mean_absolute_difference_as_percent_of_the_mean_size": 8.7, "mean_absolute_difference_in_changes_between_members_as_percent_of_their_mean_size": 6.6}}}, {"quantity": "the solution energy in the top layer, against the dopants' and the host's own compounds, in eV for each atom of the first-named dopant", "methods_and_checks": ["Single points, in VASP unless another code is named, on r²SCAN+rVV10 structures that the learned potential PET-MAD searched, at 0 K with static nuclei. One-shot HSE06 is HSE06's energy and levels on r²SCAN+rVV10's orbitals, without self-consistency. Each member is in the lowest form that was found to keep its phase and its dopants' depth, and their sites in those needn't be alike. r²SCAN+rVV10's segregation energies, against 4 estimated from annealed surfaces (Y in ZrO2 and Al2O3, Ca in MgO and Mg in Al2O3): 143% off on average (our mark is 50%), and 3 are too large in size; 4 of 4 have the right sign. This missed our marks. Their trends across dopants, and the solution energies, are unchecked. A search with twice the effort, from another seed, found a lower form, by over 0.05 eV a cell, in 3 of 35 of the dopants' depths that keep their phase. The largest gain was 1.05 eV a cell, or 70% of their mean solution energy."], "members": [{"member": "monoclinic (P2₁/c), (-111)", "note": "Its record lists doubts. With the dopants in the second layer, the O vacancy has ended at or partly at the top face, so the values there include its own segregation.", "r²SCAN+rVV10": 0.056, "r²SCAN": 0.078, "PBEsol": 0.072, "LDA": 0.038, "one-shot HSE06": 0.09}, {"member": "monoclinic (P2₁/c), (001)", "note": "Its record lists doubts. With the dopants in the second layer, the O vacancy has ended at or partly at the top face, so the values there include its own segregation.", "r²SCAN+rVV10": -0.011, "r²SCAN": 0.033, "PBEsol": -0.02, "LDA": -0.117, "one-shot HSE06": 0.008}, {"member": "polar orthorhombic (Pca2₁), (001), with 2 × (OH⁻ added on the polarisation's positive face and H⁺ added on its negative one)", "note": "Its record lists doubts. With the dopants in the middle, the bonds of a face's layer change by 0.49 Å, though the film passes our mark, so the values that count from it include that rearrangement. Its top is the polarisation's negative face.", "r²SCAN+rVV10": -0.275, "r²SCAN": -0.226, "PBEsol": -0.249, "LDA": -0.374, "one-shot HSE06": -0.233}, {"member": "polar orthorhombic (Pca2₁), (100)", "note": "Its record lists doubts. With the dopants in the middle, the bonds of a face's layer change by 0.36 Å, though the film passes our mark, so the values that count from it include that rearrangement.", "r²SCAN+rVV10": 0.173, "r²SCAN": 0.207, "PBEsol": 0.135, "LDA": 0.023, "one-shot HSE06": 0.165}, {"member": "tetragonal (P4₂/nmc), (101)", "note": "The film leaves its phase with the dopants in the top layer, so no value here counts from that. The undoped film may have such a lower form too, whether or not its own record has found one, so this doesn't show that the dopants cause it. With the dopants in the middle, the bonds of a face's layer change by 0.36 Å, though the film passes our mark, so the values that count from it include that rearrangement."}], "agreement": {"margin": 0.03, "all methods": {"on_each_member's_sign": {"agree": 2, "disagree": 1, "too_close_to_tell": 1}, "on_each_pair's_order": {"agree": 5, "disagree": 0, "too_close_to_tell": 1}}, "r²SCAN against r²SCAN+rVV10": {"on_each_member's_sign": {"agree": 3, "disagree": 0, "too_close_to_tell": 1}, "on_each_pair's_order": {"agree": 6, "disagree": 0}, "mean_difference": 0.0373, "mean_absolute_difference_as_percent_of_the_mean_size": 28.9, "mean_absolute_difference_in_changes_between_members_as_percent_of_their_mean_size": 6.4}, "PBEsol against r²SCAN+rVV10": {"on_each_member's_sign": {"agree": 3, "disagree": 0, "too_close_to_tell": 1}, "on_each_pair's_order": {"agree": 6, "disagree": 0}, "mean_difference": -0.00125, "mean_absolute_difference_as_percent_of_the_mean_size": 17.3, "mean_absolute_difference_in_changes_between_members_as_percent_of_their_mean_size": 15.4}, "LDA against r²SCAN+rVV10": {"on_each_member's_sign": {"agree": 2, "disagree": 0, "too_close_to_tell": 2}, "on_each_pair's_order": {"agree": 5, "disagree": 0, "too_close_to_tell": 1}, "mean_difference": -0.0932, "mean_absolute_difference_as_percent_of_the_mean_size": 72.4, "mean_absolute_difference_in_changes_between_members_as_percent_of_their_mean_size": 28.6}, "one-shot HSE06 against r²SCAN+rVV10": {"on_each_member's_sign": {"agree": 3, "disagree": 0, "too_close_to_tell": 1}, "on_each_pair's_order": {"agree": 6, "disagree": 0}, "mean_difference": 0.0218, "mean_absolute_difference_as_percent_of_the_mean_size": 20.0, "mean_absolute_difference_in_changes_between_members_as_percent_of_their_mean_size": 11.7}}}, {"quantity": "the change in the top's vacuum level over the bottom's, with the dopants in the top layer, in eV", "methods_and_checks": [{"for": ["monoclinic (P2₁/c), (-111)", "monoclinic (P2₁/c), (001)", "polar orthorhombic (Pca2₁), (100)", "tetragonal (P4₂/nmc), (101)"], "about": "Single points, in VASP unless another code is named, on r²SCAN+rVV10 structures that the learned potential PET-MAD searched, at 0 K with static nuclei. One-shot HSE06 is HSE06's energy and levels on r²SCAN+rVV10's orbitals, without self-consistency. Each member is in the lowest form that was found to keep its phase and its dopants' depth, and their sites in those needn't be alike. It hasn't been checked against measurements. A search with twice the effort, from another seed, found a lower form, by over 0.05 eV a cell, in 3 of 35 of the dopants' depths that keep their phase. The largest gain was 1.05 eV a cell, or 70% of their mean solution energy. A doped film often has several nearly tied forms, and which is lowest can change the vacuum's step by 1 eV, or as much as its whole size."}, {"for": ["polar orthorhombic (Pca2₁), (001), with 2 × (OH⁻ added on the polarisation's positive face and H⁺ added on its negative one)"], "about": "Single points, in VASP unless another code is named, on r²SCAN+rVV10 structures that the learned potential PET-MAD searched, at 0 K with static nuclei. One-shot HSE06 is HSE06's energy and levels on r²SCAN+rVV10's orbitals, without self-consistency. Each member is in the lowest form that was found to keep its phase and its dopants' depth, and their sites in those needn't be alike. It hasn't been checked against measurements. A search with twice the effort, from another seed, found a lower form, by over 0.05 eV a cell, in 3 of 35 of the dopants' depths that keep their phase. The largest gain was 1.05 eV a cell, or 70% of their mean solution energy. With hydrogen on the faces, the levels depend on which of several nearly tied arrangements is lowest. In 33 of our first 94 watered films with several forms, those within 0.1 eV of each other differed by over 0.5 eV in the vacuum's step, and by up to 1.9 eV, or 30% of an ionisation energy. A doped film often has several nearly tied forms, and which is lowest can change the vacuum's step by 1 eV, or as much as its whole size."}], "members": [{"member": "monoclinic (P2₁/c), (-111)", "note": "Its record lists doubts. With the dopants in the second layer, the O vacancy has ended at or partly at the top face, so the values there include its own segregation.", "r²SCAN+rVV10": -0.63, "r²SCAN": -0.63, "PBEsol": -0.56, "LDA": -0.56}, {"member": "monoclinic (P2₁/c), (001)", "note": "Its record lists doubts. With the dopants in the second layer, the O vacancy has ended at or partly at the top face, so the values there include its own segregation. ", "r²SCAN+rVV10": -0.08, "r²SCAN": -0.08, "PBEsol": -0.06, "LDA": -0.05}, {"member": "polar orthorhombic (Pca2₁), (001), with 2 × (OH⁻ added on the polarisation's positive face and H⁺ added on its negative one)", "note": "Its record lists doubts. With the dopants in the middle, the bonds of a face's layer change by 0.49 Å, though the film passes our mark, so the values that count from it include that rearrangement. Its top is the polarisation's negative face.", "r²SCAN+rVV10": 0.08, "r²SCAN": 0.07, "PBEsol": 0.11, "LDA": 0.13}, {"member": "polar orthorhombic (Pca2₁), (100)", "note": "Its record lists doubts. With the dopants in the middle, the bonds of a face's layer change by 0.36 Å, though the film passes our mark, so the values that count from it include that rearrangement.", "r²SCAN+rVV10": -0.15, "r²SCAN": -0.15, "PBEsol": -0.13, "LDA": -0.12}, {"member": "tetragonal (P4₂/nmc), (101)", "note": "The film leaves its phase with the dopants in the top layer, so no value here counts from that. The undoped film may have such a lower form too, whether or not its own record has found one, so this doesn't show that the dopants cause it. With the dopants in the middle, the bonds of a face's layer change by 0.36 Å, though the film passes our mark, so the values that count from it include that rearrangement."}], "agreement": {"margin": 0.05, "all methods": {"on_each_member's_sign": {"agree": 3, "disagree": 0, "too_close_to_tell": 1}, "on_each_pair's_order": {"agree": 6, "disagree": 0}}, "r²SCAN against r²SCAN+rVV10": {"on_each_member's_sign": {"agree": 4, "disagree": 0}, "on_each_pair's_order": {"agree": 6, "disagree": 0}, "mean_difference": -0.0025, "mean_absolute_difference_as_percent_of_the_mean_size": 1.1, "mean_absolute_difference_in_changes_between_members_as_percent_of_their_mean_size": 1.4}, "PBEsol against r²SCAN+rVV10": {"on_each_member's_sign": {"agree": 4, "disagree": 0}, "on_each_pair's_order": {"agree": 6, "disagree": 0}, "mean_difference": 0.035, "mean_absolute_difference_as_percent_of_the_mean_size": 14.9, "mean_absolute_difference_in_changes_between_members_as_percent_of_their_mean_size": 7.3}, "LDA against r²SCAN+rVV10": {"on_each_member's_sign": {"agree": 3, "disagree": 0, "too_close_to_tell": 1}, "on_each_pair's_order": {"agree": 6, "disagree": 0}, "mean_difference": 0.045, "mean_absolute_difference_as_percent_of_the_mean_size": 19.1, "mean_absolute_difference_in_changes_between_members_as_percent_of_their_mean_size": 6.4}}}]}